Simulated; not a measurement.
{"formula": "Y5Co2O12", "space_group": "P1", "property": "a calculation that gave no result", "of": {"calculation": "a slab", "settings": {"faces": 3, "most_electrons": 3000, "hybrid_electrons": 1200, "states": true, "thickness": 12, "hybrid": true}, "face": "(1 0 -2)", "cut": "2 of 2"}, "method": {"name": "a slab, for the crystal as relaxed in r²SCAN+U (U = 2.3 eV on Co)", "program": "dft"}, "notes": ["The remaining notes are on the crystal's structure and ground state.", "In our tests on oxides, the gap in r²SCAN with a U missed measured ones by 0.5 eV on average, and was about as often too wide as too narrow.", "r²SCAN+U can choose the wrong magnetic order, or give one to a crystal that really has none.", "With a U, an order of the d orbitals can distort a crystal far more than it really does."], "caution": "Some of these results are doubtful; see the notes after them.", "structure": {"cell": {"a": 5.716, "b": 6.695, "c": 7.147, "alpha": 105.46, "beta": 90.1, "gamma": 115.22}, "sites": [["Y", "1a", 0, 0, 0], ["Y", "1a", 0.0016, 0.9947, 0.4781], ["Y", "1a", 0.3071, 0.6119, 0.1426], ["Y", "1a", 0.6125, 0.2241, 0.2872], ["Y", "1a", 0.617, 0.227, 0.809], ["Co", "1a", 0.0725, 0.611, 0.6441], ["Co", "1a", 0.5601, 0.6114, 0.6429], ["O", "1a", 0.2084, 0.9223, 0.7202], ["O", "1a", 0.2103, 0.9157, 0.2185], ["O", "1a", 0.3107, 0.6131, 0.8162], ["O", "1a", 0.3143, 0.6094, 0.4739], ["O", "1a", 0.404, 0.3051, 0.065], ["O", "1a", 0.4091, 0.2916, 0.566], ["O", "1a", 0.7107, 0.918, 0.2212], ["O", "1a", 0.7282, 0.9311, 0.7217], ["O", "1a", 0.8115, 0.6118, 0.8172], ["O", "1a", 0.8155, 0.611, 0.4668], ["O", "1a", 0.8972, 0.3001, 0.5657], ["O", "1a", 0.9067, 0.308, 0.0683]], "relaxed_in": "r²SCAN+U (U = 2.3 eV on Co)", "starting_structure": "a guess, made by putting other elements into another crystal's structure, and relaxing or resizing it with learned potentials"}, "ground_state": {"method": "r²SCAN+U", "program": "dft", "energy_above_hull_meV_per_atom": 17, "magnetic_order": "antiferromagnetic"}, "notes_on_the_results": {"notes": ["Those differ slightly, which adds to the error of any difference between the runs, and can by itself fail a check.", "The slab of (1 0 -2) gave no values. A run needed more time or memory than it was given.", "The remaining notes are on the crystal's structure and ground state.", "The crystal's structure is within 0.1 Å of space group C2.", "The crystal's relaxation began in space group C2/m with 19 atoms in the primitive cell, and didn't keep that symmetry."]}, "run_times": {"this_calculation": ["The learned potential PET-OMat, first guess at the structure, which DFT may not use (38 atoms): 9 s on 4 vCPUs (AMD EPYC).", "The learned potential PET-OMat, screening and relaxations of candidate slabs, 4 runs: from 78 s (at most 96 atoms, 1 face) to 11 min (at most 200 atoms, 8 faces) on 16 vCPUs, summing to 19 min.", "r²SCAN+U single point, out of memory, 4 runs (spin-polarised, cell with vacuum): from 10 s (114 atoms, 15 k-points) to 15 s (114 atoms, 16 k-points) on 32 vCPUs (Intel Xeon), summing to 55 s.", "r²SCAN+U single point, with its SCF unconverged, 3 runs (114 atoms, spin-polarised, cell with vacuum): from 80 min (15 k-points) to 1.8 h (16 k-points) on 32 vCPUs (Intel Xeon), summing to 4.6 h.", "r²SCAN+U single point (114 atoms, 16 k-points, spin-polarised, cell with vacuum): 88 min on 32 vCPUs (Intel Xeon).", "r²SCAN+U single point, 9 runs (spin-polarised): from 33 s (76 atoms, 4 k-points, cell with vacuum) to 48 min (114 atoms, 36 k-points, cell with vacuum) on 16 vCPUs, summing to 2.1 h.", "r²SCAN+U single point (114 atoms, 54 k-points, spin-polarised, cell with vacuum): 34 min on 32 vCPUs (AMD EPYC).", "r²SCAN+U relaxation in a fixed cell, 3 runs (spin-polarised, 6 steps): from 2.2 min (76 atoms, 9 k-points, cell with vacuum) to 4.0 min (114 atoms, 9 k-points, cell with vacuum) on 16 vCPUs (AMD EPYC), summing to 9.2 min.", "r²SCAN+U single point with band energies, 3 runs (spin-polarised): from 22 s (38 atoms, 18 k-points, bands at 1 k-point) to 4.3 min (114 atoms, 16 k-points, bands at 14 k-points, cell with vacuum) on 16 vCPUs (AMD EPYC), summing to 5.4 min.", "HSE06 single point with band energies (38 atoms, 18 k-points, bands at 6 k-points, spin-polarised): 4.3 min on 32 vCPUs (Intel Xeon).", "HSE06 single point (76 atoms, 4 k-points, spin-polarised, cell with vacuum): 4.5 h on 32 vCPUs (Intel Xeon).", "Together these used 403 vCPU-hours."]}}